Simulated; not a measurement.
{"formula": "EuS", "space_group": "Fm-3m", "property": "relaxed structure and ground state", "method": {"name": "r²SCAN+D3", "program": "dft", "in_general": "The crystal is relaxed with density functional theory in a plane-wave PAW code, using r²SCAN+D3, with spin. That is r²SCAN, a meta-GGA functional, with the D3(BJ) correction for dispersion forces. DFT starts from a learned potential's guess (PET-MAD or PET-OMat) where that lies near the starting structure, and from the starting structure too where the guess goes far. A few collinear magnetic orders are tried wherever a moment survives, and the relaxation keeps the starting symmetry unless such an order lowers it. All this is at 0 K, for perfectly ordered crystals, without zero-point energy, spin–orbit coupling or a Hubbard U. D3 adds an attraction between pairs of atoms, whose strength goes by their elements and their numbers of neighbours. It is used with Becke–Johnson damping and without its three-body term. D4 has one, but its pair terms differ too, since they depend on charges and have other fitted numbers. In the binding between layers, chains or molecules, that difference outweighed the triples in about half of 38 crystals that we compared. For some elements the pairs' strength can change abruptly with the number of neighbours, which put steps of up to 75 meV per atom in the energies of their measured crystals as we scaled the cells. Such steps turned up with Cr, Mn, Fe, Co, Ni, Ge, Mo, Tc, Ru, Pd, In, Sn, W, Re, Tl and Pb, though seldom with some of them.", "caveats": ["r²SCAN can make the volume of a compound of divalent Eu 5% too small. It also binds trivalent Eu too weakly, by about 0.6 eV for each Eu atom beyond its usual error, in our test against measurement.", "The ground state's runs didn't search the filling of the open d or f shell, so a state of lower energy, perhaps with a gap, may have been missed."]}, "notes": ["r²SCAN can make the volume of a compound of divalent Eu 5% too small. It also binds trivalent Eu too weakly, by about 0.6 eV for each Eu atom beyond its usual error, in our test against measurement."], "structure": {"cell": {"a": 5.834}, "sites": [["Eu", "4a", 0, 0, 0], ["S", "4b", 0.5, 0.5, 0.5]], "relaxed_in": "r²SCAN+D3", "starting_structure": "a measured one from the Crystallography Open Database", "before_relaxation": {"space_group": "Fm-3m", "cell": {"a": 5.969}, "sites": [["Eu", "4a", 0, 0, 0], ["S", "4b", 0.5, 0.5, 0.5]]}}, "values": {"volume_Å3_per_atom": 24.83, "density_g_per_cm3": 6.15, "formation_energy_eV_per_atom": -2.503, "band_gap_eV": 0.0, "magnetic_order": "ferromagnetic", "net_spin_moment_μB_per_formula_unit": 6.99, "largest_atomic_spin_moment_μB": 6.78}, "measured": ["Measured at an unlisted temperature: a = 5.969 Å (Nowacki, Zeitschrift für Kristallographie, 1938; COD 8104348). Cells that old were often given in kX units, and so may be 0.2% too short. The relaxed volume is 6.6% smaller."], "notes_on_the_results": {"notes": ["Relaxed EuS: space group Fm-3m, 2 atoms in the primitive cell, 24.83 Å³ per atom, 6.15 g/cm³", "Neighbours: Eu has 6 S at 2.92 Å [EuS₆ octahedron]. S has 6 Eu at 2.92 Å.", "Formation energy: −2.503 eV per atom, from distorted bcc Eu (space group Cmme, antiferromagnetic in r²SCAN+D3) and orthorhombic S₈ (space group Fddd).", "Magnetism: ferromagnetic, with a net moment of 6.99 μB per formula unit (μ₀M = 1.641 T). The pairs that S bridges at over 140° are Eu–S–Eu at 5.83 Å (180°). The moments within atomic spheres, whose radii are about 0.4 of each atom's shortest bond and so grow with it, are Eu 6.78, S −0.07 μB.", "This is the lowest state found from five collinear starts. On the structure relaxed from parallel spins, rougher runs with fewer k-points give the states these energies in meV per Eu, by the share of Eu–Eu pairs that are opposed: parallel, 0; 1/4 at 4.13 Å and half at 5.83 Å, +14.5; 2/3 at 4.13 Å and none at 5.83 Å, +28; half at 4.13 Å and all at 5.83 Å, +30. With each relaxed and with the full k-points, the best other state of short period lies 27 meV per Eu higher. An order that turns over less often, as with two layers up and two down, or unevenly, as with one spin in four, lies closer to parallel spins, at +14.2 meV per Eu with the full k-points, but isn't counted as the best other state. The list leaves out further states, from +34 up.", "Band gap (r²SCAN+D3): none, as the valence and conduction bands overlap, by at least 0.20 eV. The density of states at the Fermi level, averaged over about 0.1 eV, is 0.36 per eV per atom. Its spin polarisation is 83%, in favour of the majority spin. It isn't a half-metal: the minority spin has a gap of 2.73 eV, but the Fermi level lies 0.12 eV above it. But r²SCAN puts europium's filled 4f states too high, which often closes a gap, and makes what is said of the two spins unreliable. The electrons here nearly fill whole bands, so the real crystal may well be a semiconductor."], "on_the_method": {"caveats": ["The density of states at the Fermi level, averaged over about 0.1 eV, is 0.36 per eV per atom. Its spin polarisation is 83%, in favour of the majority spin. It isn't a half-metal: the minority spin has a gap of 2.73 eV, but the Fermi level lies 0.12 eV above it. But r²SCAN puts europium's filled 4f states too high, which often closes a gap, and makes what is said of the two spins unreliable."]}}, "run_times": {"this_calculation": ["r²SCAN+D3 single point, 7 runs (spin-polarised): from 9 s (2 atoms, 6×6×6 k-mesh) to 72 s (8 atoms, 432 k-points, light settings) on 4 vCPUs (Intel Xeon), summing to 3.1 min.", "r²SCAN+D3 single point (8 atoms, 1,024 k-points, spin-polarised): 72 s on 16 vCPUs (Intel Xeon).", "r²SCAN+D3 relaxation, 2 runs (2 atoms, spin-polarised): 50 s (12×12×12 k-mesh, 4 steps) and 76 s (16×16×16 k-mesh, 2 steps) on 4 vCPUs (Intel Xeon).", "r²SCAN+D3 relaxation, 2 runs (spin-polarised, 4 steps): 62 s (8 atoms, 1,024 k-points) and 3.1 min (4 atoms, 2,048 k-points) on 16 vCPUs.", "r²SCAN+D3 single point with band energies, 2 runs (2 atoms, 16×16×16 k-mesh, spin-polarised): 11 s (bands at 145 k-points) and 34 s (bands at 5 k-points) on 4 vCPUs (Intel Xeon).", "s-dftd3, D3 dispersion energies at several volumes (2 atoms): 1 s on 4 vCPUs (AMD EPYC).", "Together these used 1.8 vCPU-hours."]}}